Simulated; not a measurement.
{"formula": "FrKNaSb", "space_group": "P-3m1", "property": "electric field gradients and quadrupole couplings", "method": {"name": "r²SCAN+rVV10", "program": "dft", "known_error": "In our tests on 74 crystals, 83 quadrupole couplings of various elements lay typically 10% from the measured ones, and within 25% four times in five, though small ones can be far off."}, "notes": ["The gradients are for atoms at rest. Vzz is the tensor's principal value of largest size. A coupling is the size of eQVzz/h, for the isotope's tabulated quadrupole moment Q (Stone, IAEA, INDC(NDS)-0833, 2021).", "Spin–orbit coupling is left out, which can move the gradients at and beside Sb. In our tests it moved some heavy elements' by next to nothing, and Bi's in Bi₂Se₃ by over half.", "We haven't compared a gradient at Fr with measurement, so the known error doesn't cover it.", "The remaining notes are on the crystal's structure and ground state.", "Nearly all the compounds of Fr from which the hull is built are copies of like elements' compounds, so a missing competing phase is likelier than usual.", "Without spin–orbit coupling, a narrow gap in r²SCAN+rVV10 of a compound of Sb, Te, Hg or Tl can be too wide as well as too narrow.", "With spin–orbit coupling a gap in r²SCAN+rVV10 is usually too narrow, so it needn't be nearer the real one than the gap without."], "values": {"sites": {"Fr": {"Vzz_1e21_V_per_m2": 0.055, "asymmetry": 0.0}, "K": {"Vzz_1e21_V_per_m2": -0.64, "asymmetry": 0.0, "isotope": "39K", "quadrupole_coupling_size_MHz": 0.927, "highest_NQR_line_MHz": 0.463}, "Na": {"Vzz_1e21_V_per_m2": 1.77, "asymmetry": 0.0, "isotope": "23Na", "quadrupole_coupling_size_MHz": 4.44, "highest_NQR_line_MHz": 2.22}, "Sb": {"Vzz_1e21_V_per_m2": 0.64, "asymmetry": 0.0, "Vzz_axis": "along c (towards a neighbouring K)", "isotope": "121Sb", "quadrupole_coupling_size_MHz": 8.34, "highest_NQR_line_MHz": 2.5}}}, "structure": {"cell": {"a": 5.657, "c": 12.15}, "sites": [["Fr", "2d", "1/3", "2/3", 0.0997], ["K", "2d", "1/3", "2/3", 0.4214], ["Na", "2c", 0, 0, 0.2868], ["Sb", "2d", "1/3", "2/3", 0.7216]], "relaxed_in": "r²SCAN+rVV10", "starting_structure": "a guess, made by putting other elements into another crystal's structure, with its cell estimated from like compounds, by learned potentials and a fit to DFT's volumes"}, "ground_state": {"method": "r²SCAN+rVV10", "program": "dft", "energy_above_hull_meV_per_atom": 10, "magnetic_order": "none"}, "notes_on_the_results": {"notes": ["By Löwdin's projections, Sb's p orbital along the axis of Vzz holds 1.60 electrons, and the two across it 1.57 each on average. These counts move charge from anions to cations, so they compare only between sites with like neighbours, and to about 0.03 electron. In our tests an imbalance of under 0.2 electron followed the gradient poorly."]}, "run_times": {"this_property": ["r²SCAN+rVV10 single point with electric field gradients (8 atoms, 144 k-points): 39 s on 4 vCPUs (Intel Xeon).", "r²SCAN+rVV10 single point (8 atoms, 144 k-points): 49 s on 4 vCPUs (Intel Xeon).", "Together these used 5.9 vCPU-minutes."]}}